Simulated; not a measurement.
{"formula": "C13H17ClN4O", "space_group": "P-1", "property": "refractive index and optical absorption", "method": {"name": "r²SCAN+rVV10 by independent particles, moved to HSE06's gap, without excitons, local fields, phonons or spin–orbit coupling", "program": "dft", "known_error": "In our tests on three crystals of molecules or rare-gas atoms the refractive index was 6 to 9% too high, partly because their relaxed cells are denser than the measured ones."}, "notes": ["Local fields, which are strong in a molecule or a molecular ion, would lower the index most along its bonds, and can halve the birefringence, though they hardly changed a carbonate's.", "The onsets rest on HSE06's gap, which is too narrow in such crystals, and leave out excitons, which lower a real edge and so take back much of that error, or reverse it. In our two tests, that gap lay 0.3 and 0.4 eV above the measured edge of absorption.", "Coordinates of k are in the reciprocal axes of the conventional cell.", "The remaining notes are on the crystal's structure and ground state.", "In a crystal of molecules, the gap in r²SCAN+rVV10 was typically 35 to 45% narrower than by G₀W₀ in our tests."], "structure": {"cell": {"a": 8.987, "b": 8.855, "c": 9.794, "alpha": 91.55, "beta": 95.85, "gamma": 116.69}, "sites": [["C", "2i", 0.0105, 0.2451, 0.0426], ["C", "2i", 0.1684, 0.7389, 0.4358], ["C", "2i", 0.1984, 0.3421, 0.0335], ["C", "2i", 0.1963, 0.9138, 0.8083], ["C", "2i", 0.2211, 0.3867, 0.8848], ["C", "2i", 0.2139, 0.6589, 0.541], ["C", "2i", 0.2544, 0.0059, 0.6968], ["C", "2i", 0.2714, 0.505, 0.1305], ["C", "2i", 0.2846, 0.232, 0.0762], ["C", "2i", 0.2826, 0.8301, 0.3482], ["C", "2i", 0.3734, 0.6729, 0.5552], ["C", "2i", 0.4293, 0.0632, 0.7199], ["C", "2i", 0.4433, 0.8418, 0.366], ["H", "2i", 0.0569, 0.1943, 0.2453], ["H", "2i", 0.0444, 0.7329, 0.4253], ["H", "2i", 0.1271, 0.5878, 0.6112], ["H", "2i", 0.1596, 0.4646, 0.8539], ["H", "2i", 0.1687, 0.2733, 0.8132], ["H", "2i", 0.1799, 0.0251, 0.6119], ["H", "2i", 0.2087, 0.5832, 0.1042], ["H", "2i", 0.22, 0.1064, 0.0214], ["H", "2i", 0.26, 0.4759, 0.2378], ["H", "2i", 0.25, 0.8922, 0.2654], ["H", "2i", 0.2889, 0.2164, 0.1865], ["H", "2i", 0.3353, 0.8873, 0.9874], ["H", "2i", 0.3548, 0.4577, 0.8763], ["H", "2i", 0.4048, 0.5796, 0.1212], ["H", "2i", 0.4136, 0.2912, 0.0517], ["H", "2i", 0.3979, 0.2325, 0.5134], ["H", "2i", 0.4204, 0.6143, 0.6323], ["O", "2i", 0.0972, 0.7696, 0.052], ["N", "2i", 0.0332, 0.8256, 0.8363], ["N", "2i", 0.332, 0.9212, 0.8889], ["N", "2i", 0.4759, 0.0134, 0.8379], ["N", "2i", 0.4824, 0.7631, 0.4696], ["Cl", "2i", 0.1956, 0.2568, 0.4481]], "relaxed_in": "r²SCAN+rVV10", "starting_structure": "a measured one from the Crystallography Open Database"}, "values": {"refractive_index_at_long_wavelengths": 1.73, "electronic_permittivity": 3.0, "refractive_index_at_589_nm": 1.78, "refractive_index_at_589_nm_by_polarisation": {"at 34° from b": 1.53, "at 32° from a": 1.8, "at 42° from c": 1.99}, "birefringence_at_long_wavelengths": 0.384, "birefringence_at_589_nm": 0.461, "abbe_number": 17, "onset_of_direct_absorption_at_1_per_μm_eV": 3.55, "onset_above_band_gap_eV": 0.02, "onset_of_direct_absorption_at_10_per_μm_eV": 3.58, "direct_absorption_at_589_nm_per_μm": 0, "efficiency_of_an_ideal_solar_cell_0.5_μm_thick_by_direct_absorption_percent": 0.9}, "ground_state": {"method": "r²SCAN+rVV10", "program": "dft", "energy_above_hull_meV_per_atom": 174, "magnetic_order": "none"}, "notes_on_the_results": {"notes": ["Every transition is moved up by 0.78 eV, which makes the least direct gap 3.55 eV, as in HSE06. That is also its band gap, to within 0.02 eV.", "The transition across r²SCAN+rVV10's least direct gap, at the zone-boundary point k = (0.5, 0, −0.5), is forbidden or nearly so: its Kane energy 2|p|²/m is under 0.01 eV. The first transition at that point whose mean Kane energy is 1 eV or more lies 1.84 eV higher. But absorption is strong just above that gap, so the transition across the least direct gap doesn't describe the edge.", "Some polarisation reaches 1 per μm at 3.55 eV, and at 4.17 eV all of them do, a spread of 0.62 eV. The first polarisation lies at 26° from c and the last at 44° from b, 72° apart. In between, the strongest absorption falls back to 0.00 per μm, at 3.89 eV.", "Up to 11 eV, the mean ε₂, smoothed by 0.1 eV, has 6 peaks, of which the lowest in energy and the most prominent are 1.2 at 3.7 eV, 1.9 at 4.7 eV, 3.7 at 5.4 eV and 2.0 at 6.7 eV."]}, "run_times": {"this_property": ["HSE06 single point with band energies (72 atoms, 18 k-points, bands at 6 k-points): 53 s on 32 vCPUs (Intel Xeon).", "r²SCAN+rVV10 single point with independent-particle optics (72 atoms, 36 k-points, 272 bands, k·p interpolation between the k-points): 87 s on 16 vCPUs (Intel Xeon).", "r²SCAN+rVV10 single point with independent-particle optics (72 atoms, 36 k-points, 1 k-point for the optics, 100 empty bands): 71 s on 16 vCPUs (Intel Xeon).", "Together these used 70 vCPU-minutes."]}}